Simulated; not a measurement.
{"formula": "CaRhSn", "space_group": "Pnma", "property": "orbital make-up of the electronic states", "method": {"name": "r²SCAN, with Löwdin's projections of the states", "program": "our DFT code", "known_error": "In our tests on 61 crystals, our DFT code and VASP agreed within 0.05 eV on a centre and 1 point on a share nine times in ten, but another choice of orbitals often changes a share by 10 to 60% of itself, and typically moves a centre by 0.1 eV, or by 0.3 for an early metal's d and 0.7 for a metal's p."}, "notes": ["Our DFT code projects the states on free atoms' orbitals, made orthogonal by Löwdin's method, and our own script averages over energy, so counts and shares are approximate.", "A shell's centre is the mean energy of the middle 80% of its filled states, over all its element's atoms, and its marks are the means around their 10% and 90% points. Its count includes its share of the bonds, so a formally empty shell has one too.", "Energies are from the Fermi level, and states are counted down to −12 eV, or −17 for Sn 5s and Sn 5p. A shell may have gaps between its marks, so its centre is a mean and needn't be a level. Weight in a distant band can pull a mark far out, and the centre too.", "Densities of states are of both spins, and are converged to about 5%, except beside narrow peaks and in dips. Those at the Fermi level are averaged over about 0.1 eV, so beside a steep edge they take in its tail.", "The rest of the states lies in shells that aren't named, such as most elements' outer s, or in no orbital, as between the atoms. Most metals' empty p shells aren't projected on, so their neighbours' counts and shares take in part of that weight.", "The empty d shell of Ca is projected on for the shares, and not for the counts.", "The d shell of Ca is wide enough to take in part of the neighbours' states, so its weight at the Fermi level can be too high.", "These states are calculated without spin–orbit coupling, which would split Sn 5p."], "caution": "The crystal's structure or ground state is in some doubt; see the notes after the results.", "structure": {"cell": {"a": 7.278, "b": 4.53, "c": 7.92}, "sites": [["Ca", "4c", 0.0214, 0.25, 0.1816], ["Rh", "4c", 0.2909, 0.25, 0.8901], ["Sn", "4c", 0.1617, 0.25, 0.5726]], "relaxed_in": "r²SCAN", "starting_structure": "a calculated one from the Alexandria database"}, "values": {"filled_shells": {"Rh 4d": {"electrons_per_atom": 8.7, "centre_eV": -2.07, "lower_mark_eV": -3.4, "upper_mark_eV": -1.0}, "Sn 5s": {"electrons_per_atom": 1.5, "centre_eV": -7.69, "lower_mark_eV": -8.9, "upper_mark_eV": -4.0}, "Sn 5p": {"electrons_per_atom": 3.0, "centre_eV": -2.78, "lower_mark_eV": -4.4, "upper_mark_eV": -0.4}}, "states_at_the_fermi_level_per_eV_per_atom": 0.58, "mean_states_per_eV_per_atom_in_ranges_from_the_fermi_level": {"−1.5 to 0 eV": 0.66, "−0.3 to 0 eV": 0.65, "0 to 0.3 eV": 0.57, "0 to 1.5 eV": 0.47}, "shares_at_the_fermi_level_percent": {"Sn 5p": 36, "Rh 4d": 35, "Ca 3d": 19, "Sn 5s": 2, "the rest": 8}, "states_at_the_fermi_level_per_eV_per_atom_of_its_element": {"Ca 3d": 0.32, "Rh 4d": 0.6, "Sn 5s": 0.041, "Sn 5p": 0.62}}, "ground_state": {"method": "r²SCAN", "program": "our DFT code", "energy_above_hull_meV_per_atom": 26, "magnetic_order": "none"}, "notes_on_the_results": {"notes": ["Within 1.5 eV of the Fermi level the density of states, per eV and atom and averaged over about 0.1 eV, is highest (1.60) at the lower end of that range. Within 1.5 eV of the Fermi level it is lowest (0.38) at the upper end of that range.", "The remaining notes are on the crystal's structure and ground state.", "Started from a learned potential's guess instead, DFT relaxes the crystal into another form, with space group Pnma and 21.98 Å³ per atom, which is 26 meV per atom lower.", "The crystal lies 26 meV per atom above another structure of this formula, one from OQMD in space group Pnma too, with much the same sites."]}, "run_times": {"this_property": ["Our DFT code, r²SCAN single point with density of states, 2 runs (12 atoms, 200 k-points, 1,215-point k-mesh for the density of states): 33 s each on 16 vCPUs (AMD EPYC).", "Of these, the runs added for the analysis of the shells (methods run: r²SCAN) used 8.8 vCPU-minutes.", "Of these, the runs added for the analysis of the Fermi level (methods run: r²SCAN) used 8.8 vCPU-minutes.", "A calculation may also rest on runs that weren't added for it."]}}